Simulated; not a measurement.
{"formula": "SrMgZnF6", "space_group": "P-31c", "property": "Seebeck coefficient against doping and temperature", "of": {"carriers": "electrons"}, "method": {"name": "Boltzmann equation at a constant relaxation time, on HSE06's bands with spin–orbit coupling, as our own script fitted them to its levels and r²SCAN's", "program": "The DFT code and BoltzTraP2 26.3.1", "known_error": "In our only tests with gaps over 1 eV in r²SCAN, on three oxides and TiCoSb, whose gaps reach 2.2 eV, it fell short of all 14 measured coefficients, typically by a third. Our checks add no k-points between the lines that a note describes, so a value can occasionally be off by several times what they show, above all where many bands cross near an edge, as in a supercell."}, "notes": ["Each mass is that of one parabolic band with as many electrons and the same conductivity or Seebeck coefficient.", "The values without an axis are for grains of all orientations side by side.", "While one sign of carrier conducts, the coefficient depends on how the relaxation time changes with energy, and not on its length. The second set of values has scattering in proportion to the density of states, which in doped crystals missed measurements by more, nearly always falling short, and sometimes had the wrong sign.", "The highest power factor is sought among the dopings of 10¹⁷ to 10²¹ per cm³ that give the coefficient the carriers' own sign, and leave the Fermi level within 0.5 eV of the gap.", "Doping only moves the Fermi level in the static crystal's bands, which is crude at 10²¹ per cm³. Phonon drag and polarons are left out, and whether the crystal can be so doped or so heated isn't calculated.", "The remaining notes are on the crystal's structure and ground state.", "The gap of a halide in r²SCAN is typically 25 to 35% too narrow, by our tests."], "structure": {"cell": {"a": 5.268, "c": 10.397}, "sites": [["Sr", "2b", 0, 0, 0], ["Mg", "2c", "1/3", "2/3", 0.25], ["Zn", "2d", "2/3", "1/3", 0.25], ["F", "12i", 0.0065, 0.3696, 0.1439]], "relaxed_in": "r²SCAN", "starting_structure": "a calculated one from the Alexandria database"}, "values": {"net_doping_per_cm3": [1e+18, 1e+19, 1e+20, 1e+21], "seebeck_coefficient_microvolt_per_K": {"300 K": [-415, -223, -74, null], "600 K": [-505, -309, -132, null], "900 K": [-558, -361, -175, null]}, "seebeck_coefficient_with_scattering_by_density_of_states_microvolt_per_K": {"300 K": [-370, -182, null, null], "600 K": [-459, -264, -97, null], "900 K": [-511, -314, -134, null]}, "seebeck_coefficient_by_axis_microvolt_per_K": {"a": {"300 K": [-415, -223, -74, null], "600 K": [-505, -309, -132, null], "900 K": [-558, -361, -175, null]}, "c": {"300 K": [null, null, null, null], "600 K": [-505, -309, -132, null], "900 K": [-558, -361, -175, null]}}, "conductivity_over_relaxation_time_1e18_per_ohm_m_s": {"300 K": [0.051, 0.51, 5.0, null], "600 K": [0.051, 0.5, 5.0, null], "900 K": [0.05, 0.5, 4.9, null]}, "conductivity_over_relaxation_time_by_axis_1e18_per_ohm_m_s": {"a": {"300 K": [0.052, 0.52, 5.1, null], "600 K": [0.051, 0.51, 5.1, null], "900 K": [0.051, 0.51, 5.0, null]}, "c": {"300 K": [null, null, 4.8, null], "600 K": [0.049, 0.49, 4.8, null], "900 K": [0.048, 0.48, 4.7, null]}}, "fermi_level_above_the_conduction_band_bottom_eV": {"300 K": [-0.06, 0.01, 0.14, null], "600 K": [-0.17, -0.05, 0.12, null], "900 K": [-0.31, -0.12, 0.1, null]}, "conductivity_mass_in_electron_masses": {"300 K": [0.55, 0.55, 0.56, null], "600 K": [0.56, 0.56, 0.57, null], "900 K": [0.57, 0.57, 0.58, null]}, "seebeck_mass_in_electron_masses": {"300 K": [0.54, 0.54, 0.55, null], "600 K": [0.55, 0.55, 0.55, null], "900 K": [0.55, 0.55, 0.55, null]}, "highest_power_factor_over_relaxation_time_1e10_W_per_m_K2_s": {"300 K": 3.1, "600 K": null, "900 K": 16}, "doping_at_that_power_factor_per_cm3": {"300 K": 3e+19, "600 K": null, "900 K": 2e+20}, "seebeck_coefficient_at_that_power_factor_microvolt_per_K": {"300 K": -133, "600 K": null, "900 K": -132}, "gap_of_these_bands_eV": 7.86}, "ground_state": {"method": "r²SCAN", "program": "dft", "energy_above_hull_meV_per_atom": 17, "magnetic_order": "none"}, "notes_on_the_results": {"notes": ["The bands are r²SCAN's, corrected by a fit to HSE06's own levels at 38 k-points. Near the edges the fit misses a point that is left out of it by about 1 meV, on average.", "The bands have a gap of 7.86 eV, against a gap of 6.13 eV in r²SCAN with spin–orbit coupling.", "Within 0.3 eV of their bottom, the conduction bands have minima at Γ (one valley).", "The sums count the calculated bands' states within 1.2 eV of the band edges, with BoltzTraP2's limit on the Fermi function's argument (fd._FD_XMAX) set to 60. For the second set, our script finds the mean squared velocity at each energy in bins of 0.005 meV, on up to eight randomly shifted k-meshes.", "BoltzTraP2 interpolated the bands from 150 k-points that symmetry leaves distinct, and misses further points near the edges by about 1 meV. The crystal's lattice planes lie up to 10.4 Å apart, so each k-point near a band edge was put on a line of 16 across the zone, at right angles to those planes. As a check, the sums were repeated with lines of half as many, and with a Fourier series that is smoother from one line to the next, each time with other random shifts. That changes the given tables of Seebeck coefficients and conductivities by 5% or less, with a coefficient's size taken as at least 86 μV/K and at most 500. Any that it changes by over 5%, or doesn't give, is null, as is an axis's coefficient wherever its conductivity is. So is any mass or power factor that rests on one, or itself changes by over 10%, or whose best doping isn't settled.", "A Seebeck coefficient is also null where the Fermi level would lie over 0.5 eV beyond the gap, which wasn't calculated."]}, "run_times": {"this_property": ["r²SCAN+SOC single point with band energies, 3 runs (18 atoms, 48 k-points): from 10 s (bands at 8 k-points) to 15 s (bands at 28 k-points) on 16 vCPUs (AMD EPYC), summing to 38 s.", "Gaussian-process model of a hybrid's correction to the bands, 3 runs: 1 to 2 s each on 4 vCPUs (AMD EPYC), summing to 5 s.", "HSE06+SOC single point with band energies, 4 runs (18 atoms, 32 k-points, light settings): from 2.0 min (bands at 6 k-points) to 3.7 min (bands at 9 k-points) on 32 vCPUs (Intel Xeon), summing to 10 min.", "r²SCAN+SOC single point with band energies, 2 runs (18 atoms, 48 k-points, bands at 56 k-points): 37 to 66 s each on 16 vCPUs (Intel Xeon).", "BoltzTraP2, band interpolation and Boltzmann transport, 3 runs (18 atoms, 16 bands): from 27 s to 36 s (both of those: 150 irreducible k-points) on 4 vCPUs (Intel Xeon), summing to 92 s.", "BoltzTraP2, band interpolation and search for valleys (18 atoms, 16 bands, 44 irreducible k-points): 2 s on 4 vCPUs (Intel Xeon).", "Together these used 6.1 vCPU-hours."]}}